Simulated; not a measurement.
{"material": "amorphous Ge₄₂As₁₇Sb₁₀Te₃₁", "family": "selector and phase-change alloys", "design": {"base": "Ge", "second": "As", "second_percent": 17, "third": "Sb", "third_percent": 10, "fourth": "Te", "fourth_percent": 31}, "nominal_atomic_percent": {"As": 17.0, "Ge": 42.0, "Sb": 10.0, "Te": 31.0}, "method": "One cell of this glass, which learned potentials quenched from the melt and DFT then relaxed. One cell's values scatter about the glass's. The melts were cooled under a load, which was chosen to bring six trial glasses near their measured densities. So fast a quench leaves more disorder than a real glass has, and the composition may really crystallise or unmix. VASP then calculated the cells in r²SCAN+rVV10 at one k-point, without spin. A learned potential proposes how the ions follow a strain or a field, and directions in which it slides are pinned. That can leave one cell's modulus a fifth too high. The moduli are Voigt's averages, an upper bound. Neighbours are counted within 0.4 Å of the sum of their covalent radii but not across four-membered rings, and their means are over the atoms. The mean bond length averages each kind of bond's median. The formation energy is from the elements' crystals and molecules, with no correction. The electrons' responses are plain r²SCAN's. The spectrum is of independent electrons on a finer mesh, with the empty bands raised by HSE06's shift. Tauc's line is fitted where α is 100,000 to 400,000 per cm. The index is at 1550 nm, from that spectrum alone. The index leaves out the defects' absorption, below the Tauc gap or under 0.25 eV in r²SCAN. A nearly gapless cell's index can be a fifth from the others'.", "check_against_measurements": {"summary": "Against measurements on chalcogenide films and glasses, this method's mean error, and its root-mean-square error in a change, were: density 3% low and 4% (32 cases, and 1 with no value); Young's modulus 14% low and 20% (32 cases); index 7% high and 11% (18 cases); dielectric constant κ 4% high and 24% (8 cases, and 2 with no value); Tauc gap 22% low and 29% (27 cases). Over amorphous materials of all sorts, they were 1% high and 2% for 50 bond lengths, and 1% high and 13% for 53 coordination numbers. Between like materials the Tauc gap did no better than predicting no change. There were too few cases to judge dielectric constant κ. No formation energy or thermal conductivity was compared.", "properties": {"density": {"bar": "met", "least_change_taken_as_resolved": "10%"}, "Young's modulus": {"bar": "missed, with an error in a change of 20%, against a bar of 13% and 44% for predicting no change", "least_change_taken_as_resolved": "22%"}, "refractive index": {"bar": "missed, with an error in a change of 11%, against a bar of 3.5% and 22% for predicting no change", "least_change_taken_as_resolved": "13%"}, "mean bond length": {"bar": "missed, with an error in a change of 2.7% among films, against a bar of 2% and 22% for predicting no change", "least_change_taken_as_resolved": "4%"}, "mean coordination number": {"bar": "missed, with an error in a change of 13% (15% among films), against a bar of 10% and 69% for predicting no change", "least_change_taken_as_resolved": "17%"}}, "failed": {"Tauc gap, between like materials": "an error in a change of 29%, against a bar of 9% and 24% for predicting no change"}}, "atoms_in_the_cell": {"As": 18, "Ge": 43, "Sb": 10, "Te": 32}, "density_g_per_cm3": 5.388, "youngs_modulus_gpa": 32.712, "mean_coordination": 3.146, "mean_bond_length_angstrom": 2.624, "formation_energy_ev_per_atom": 0.107, "static_dielectric_constant": 30.968, "refractive_index": 5.03, "tauc_gap_ev": 0.345, "bulk_modulus_gpa": 25.82, "shear_modulus_gpa": 12.69, "electronic_dielectric_constant": 18.868, "hse06_gap_between_levels_at_gamma_ev": 0.707, "failures": [], "structure_from_the_learned_potential": {"cubic_cell_side_angstrom": 14.32, "positions_angstrom": {"As": [[5.501, 1.071, 4.512], [2.037, 1.805, 3.617], [6.454, 9.011, 11.748], [13.147, 1.558, 13.542], [0.631, 10.679, 12.845], [6.752, 12.174, 6.044], [9.452, 2.752, 4.591], [6.688, 4.228, 2.476], [13.42, 9.145, 13.93], [5.268, 5.108, 11.703], [7.735, 10.315, 3.064], [6.683, 3.495, 8.208], [12.226, 3.314, 11.996], [10.48, 3.642, 1.417], [7.854, 1.261, 8.035], [10.932, 13.961, 11.911], [14.097, 7.809, 7.201], [4.391, 5.45, 7.68]], "Ge": [[10.576, 1.834, 10.768], [8.312, 13.481, 4.476], [6.361, 13.506, 0.77], [1.357, 8.028, 5.204], [5.107, 13.401, 2.906], [0.558, 14.04, 6.159], [3.854, 9.442, 4.634], [8.281, 0.032, 2.062], [12.076, 1.768, 1.494], [14.294, 2.699, 2.499], [10.289, 4.402, 7.423], [7.041, 7.94, 2.885], [0.835, 2.707, 0.155], [7.824, 1.259, 5.569], [5.315, 14.245, 12.887], [7.858, 4.585, 4.63], [4.837, 9.614, 0.044], [9.528, 12.249, 10.818], [10.16, 2.066, 8.281], [4.021, 7.652, 8.618], [8.466, 2.506, 2.33], [1.593, 8.34, 8.77], [2.037, 4.734, 13.553], [8.995, 6.289, 10.568], [11.2, 10.22, 13.831], [11.879, 12.337, 0.55], [10.729, 13.993, 1.942], [4.869, 13.819, 6.301], [4.814, 7.416, 10.974], [3.803, 4.444, 9.804], [4.414, 3.241, 3.441], [7.301, 4.438, 10.423], [10.547, 7.501, 5.525], [1.561, 13.862, 8.465], [9.924, 9.903, 11.607], [10.234, 3.918, 13.324], [12.811, 13.349, 10.484], [0.971, 7.264, 10.909], [1.232, 7.85, 1.055], [13.724, 11.132, 10.815], [0.684, 5.063, 3.091], [12.029, 13.126, 8.17], [5.653, 11.226, 4.071]], "Sb": [[7.894, 5.621, 7.081], [5.12, 10.954, 10.468], [2.433, 13.537, 2.779], [1.137, 11.09, 8.824], [8.143, 8.717, 9.707], [0.024, 12.948, 14.164], [12.883, 7.283, 12.077], [14.301, 5.134, 7.341], [4.161, 13.958, 8.89], [11.381, 9.666, 3.988]], "Te": [[10.33, 8.753, 1.464], [4.842, 2.421, 0.901], [9.233, 6.419, 3.374], [10.899, 12.968, 4.343], [8.254, 2.468, 12.027], [7.16, 10.999, 0.457], [12.228, 1.105, 6.998], [1.987, 2.034, 6.194], [13.748, 11.543, 2.257], [1.264, 4.668, 10.546], [7.035, 13.063, 10.956], [4.284, 1.955, 10.466], [11.318, 5.688, 9.442], [2.899, 5.672, 1.787], [9.434, 6.378, 13.135], [9.014, 9.722, 5.65], [13.868, 7.494, 3.237], [5.536, 9.495, 7.637], [2.996, 9.969, 2.05], [12.156, 4.462, 5.548], [2.704, 0.733, 0.162], [0.533, 0.597, 10.646], [5.311, 7.177, 4.628], [2.84, 7.99, 12.608], [2.706, 12.418, 5.567], [13.842, 5.551, 14.233], [3.75, 12.107, 12.823], [9.58, 12.372, 8.202], [6.128, 7.221, 0.61], [2.07, 5.363, 5.381], [11.96, 9.423, 9.979], [13.403, 11.272, 6.873]]}}, "structure_relaxed_by_dft": {"cubic_cell_side_angstrom": 14.441, "positions_angstrom": {"As": [[5.589, 1.048, 4.531], [2.05, 1.745, 3.507], [6.53, 9.038, 11.977], [13.177, 1.6, 13.571], [0.639, 10.769, 12.932], [6.884, 12.256, 6.039], [9.571, 2.75, 4.635], [6.76, 4.281, 2.625], [13.52, 9.248, 14.052], [5.258, 5.111, 11.754], [7.846, 10.419, 3.002], [6.692, 3.554, 8.158], [12.272, 3.371, 12.083], [10.531, 3.67, 1.355], [7.917, 1.363, 8.08], [11.038, 14.156, 12.029], [14.289, 7.924, 7.19], [4.364, 5.568, 7.759]], "Ge": [[10.66, 1.872, 10.828], [8.419, 13.635, 4.542], [6.391, 13.603, 0.834], [1.361, 8.065, 5.116], [5.145, 13.438, 2.983], [0.551, 14.131, 6.231], [4.013, 9.515, 4.928], [8.356, 0.025, 2.118], [12.147, 1.805, 1.412], [14.435, 2.631, 2.358], [10.388, 4.45, 7.465], [7.168, 8.005, 2.927], [0.832, 2.707, 0.003], [7.916, 1.281, 5.616], [5.333, 14.382, 13.058], [8.021, 4.617, 4.685], [4.763, 9.592, 0.202], [9.593, 12.411, 10.989], [10.275, 2.107, 8.332], [4.098, 7.756, 8.752], [8.548, 2.524, 2.379], [1.635, 8.424, 8.782], [2.02, 4.796, 13.591], [8.942, 6.325, 10.532], [11.324, 10.362, 13.998], [12.003, 12.49, 0.567], [10.816, 14.162, 1.94], [4.955, 13.917, 6.334], [4.859, 7.458, 11.117], [3.767, 4.478, 9.848], [4.552, 3.233, 3.448], [7.278, 4.431, 10.416], [10.592, 7.556, 5.677], [1.551, 13.962, 8.567], [9.98, 10.074, 11.844], [10.231, 3.937, 13.386], [12.934, 13.53, 10.59], [0.997, 7.366, 10.957], [1.168, 7.794, 1.2], [13.805, 11.278, 10.936], [0.78, 4.939, 3.132], [12.147, 13.3, 8.253], [5.764, 11.233, 4.1]], "Sb": [[7.982, 5.663, 7.106], [5.152, 11.05, 10.779], [2.464, 13.572, 2.823], [1.079, 11.194, 8.898], [8.144, 8.901, 9.876], [0.058, 13.011, 14.289], [13.014, 7.429, 12.157], [14.344, 5.243, 7.325], [4.181, 14.066, 8.929], [11.531, 9.629, 4.058]], "Te": [[10.433, 8.876, 1.489], [4.918, 2.459, 0.898], [9.398, 6.468, 3.437], [10.991, 13.153, 4.334], [8.293, 2.467, 12.032], [7.11, 11.048, 0.476], [12.429, 1.18, 7.087], [1.94, 2.011, 6.087], [13.852, 11.634, 2.261], [1.232, 4.723, 10.561], [7.057, 13.178, 11.005], [4.303, 1.969, 10.47], [11.332, 5.804, 9.494], [2.941, 5.683, 1.744], [9.409, 6.403, 13.118], [9.273, 9.949, 5.703], [13.849, 7.226, 3.268], [5.871, 9.42, 7.809], [2.967, 9.805, 2.318], [12.185, 4.656, 5.491], [2.782, 0.767, 0.209], [0.579, 0.638, 10.755], [5.41, 7.206, 4.653], [2.849, 8.104, 12.687], [2.738, 12.509, 5.632], [13.928, 5.577, 14.256], [3.764, 12.208, 12.994], [9.675, 12.604, 8.373], [6.225, 7.315, 0.635], [2.115, 5.326, 5.455], [11.964, 9.631, 10.113], [13.453, 11.344, 6.99]]}}, "run_times": ["melt and quench on a learned NEP in LAMMPS, and an anneal on PET-MAD-S 1.6, 6 runs (97 to 103 atoms): 799 to 1,281 s each on 4 vCPUs (AMD EPYC, Intel Xeon).", "r²SCAN+rVV10 relaxation in VASP, 6 runs (97 to 103 atoms): 566 to 1,681 s each on 16 vCPUs (AMD EPYC, Intel Xeon).", "r²SCAN response to a field in VASP, 3 runs (97 to 103 atoms): 1,900 to 2,237 s each on 16 vCPUs (AMD EPYC, Intel Xeon).", "r²SCAN+rVV10 force constants in VASP, 3 runs (97 to 103 atoms): 458 to 732 s each on 16 vCPUs (AMD EPYC, Intel Xeon).", "r²SCAN+rVV10 elastic constants in VASP, 6 runs (97 to 103 atoms): 709 to 1,023 s each on 16 vCPUs (AMD EPYC, Intel Xeon).", "HSE06 levels in VASP, 4 runs (97 to 103 atoms): 135 to 207 s each on 16 vCPUs (AMD EPYC, Intel Xeon).", "r²SCAN optical spectrum in VASP, 4 runs (97 to 103 atoms): 346 to 776 s each on 16 vCPUs (AMD EPYC, Intel Xeon).", "r²SCAN response to a field in VASP, with no result: 63 s on 16 vCPUs (AMD EPYC)."]}